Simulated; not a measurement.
{"formula": "PtHg4", "space_group": "Im-3m", "property": "Bader charges", "method": {"name": "r²SCAN, with Bader's analysis of the density", "program": "our DFT code", "known_error": "In our tests on over 100 crystals, our DFT code's and VASP's mean charges of an element differed by 0.01 e in the median, and by about 0.3 e at most, in perchlorates, where our DFT code's match a calculation with all the electrons."}, "notes": ["A Bader charge is not an oxidation state: in a salt it's usually smaller, and in an alloy it also counts how the atoms share the space.", "Our own script averages the atoms' charges, and gives any maximum of the density on a bond between two like atoms of a non-metal or metalloid to those atoms.", "Electrons between the atoms, as in an electride, count as an atom's unless the density has a maximum there.", "The values leave out spin–orbit coupling."], "structure": {"cell": {"a": 6.284}, "sites": [["Pt", "2a", 0, 0, 0], ["Hg", "8c", 0.25, 0.25, 0.25]], "relaxed_in": "r²SCAN", "starting_structure": "a measured one from the Crystallography Open Database"}, "values": {"mean_charges_e": {"Pt": -0.4, "Hg": 0.1}, "mean_basin_volumes_Å3": {"Pt": 19.9, "Hg": 26.0}}, "ground_state": {"method": "r²SCAN", "program": "our DFT code", "energy_above_hull_meV_per_atom": 0, "magnetic_order": "none"}, "run_times": {"this_property": ["Our DFT code, r²SCAN single point with Bader charges (5 atoms, 9×9×9 k-mesh): 8 s on 4 vCPUs (AMD EPYC)."]}}